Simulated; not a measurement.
{"formula": "Rb2SnI6", "space_group": "Fm-3m", "property": "Seebeck coefficient against doping and temperature", "of": {"carriers": "electrons"}, "method": {"name": "Boltzmann equation at a constant relaxation time, on r²SCAN's bands with spin–orbit coupling and without rVV10", "program": "The DFT code and BoltzTraP2 26.3.1", "known_error": "In our tests on six undoped semimetals at 300 K, it had the wrong sign in four, and missed the measured coefficients by 9 to 177 μV/K. In later tests with the DFT code on ScAs and WSi₂, whose bands overlap by over 1 eV, it had the right signs, and missed their small coefficients by up to 7 μV/K. In our tests on 18 doped crystals with gaps under 1 eV in r²SCAN, it missed 76 measured coefficients by 24 μV/K in the median, and nine in ten by under 100."}, "notes": ["BoltzTraP2 interpolated the bands from 35 k-points that symmetry leaves distinct, and misses further points near the edges by about 2 meV.", "The undoped values hang on the gap, and the coefficient above all on the assumption that electrons and holes have the same relaxation time.", "Each mass is that of one parabolic band with as many electrons and the same conductivity or Seebeck coefficient. Those are of the electrons alone, and count the undoped crystal's own among them.", "While one sign of carrier conducts, the coefficient depends on how the relaxation time changes with energy, and not on its length. The second set of values has scattering in proportion to the density of states, which in doped crystals missed measurements by more, nearly always falling short, and sometimes had the wrong sign.", "Doping only moves the Fermi level in the static crystal's bands, which is crude at 10²¹ per cm³. Phonon drag and polarons are left out, and whether the crystal can be so doped or so heated isn't calculated.", "The remaining notes are on the crystal's structure and ground state.", "A real form can lie above another if it is made at high pressure or temperature. DFT can also misrank two forms, as r²SCAN puts rutile above anatase, and hcp Co above bcc.", "The ground state's two gaps alone don't show whether spin–orbit coupling has inverted the bands."], "caution": "Some of these results are doubtful; see the notes after them.", "values": {"net_doping_per_cm3": [1e+18, 1e+19, 1e+20, 1e+21], "seebeck_coefficient_microvolt_per_K": {"300 K": [-216, -140, -42, null], "600 K": [-91, -138, -82, null], "900 K": [-75, -93, -110, null]}, "seebeck_coefficient_with_scattering_by_density_of_states_microvolt_per_K": {"300 K": [-228, -95, -15, null], "600 K": [-160, -134, -36, null], "900 K": [-127, -119, -57, null]}, "conductivity_over_relaxation_time_1e18_per_ohm_m_s": {"300 K": [0.16, 0.98, 7.4, null], "600 K": [1.0, 1.4, 7.2, null], "900 K": [2.7, 2.9, 7.1, null]}, "undoped_seebeck_coefficient_microvolt_per_K": {"300 K": -132, "600 K": -83, "900 K": -73}, "undoped_seebeck_coefficient_with_scattering_by_density_of_states_microvolt_per_K": {"300 K": -263, "600 K": -163, "900 K": -128}, "undoped_conductivity_over_relaxation_time_1e18_per_ohm_m_s": {"300 K": 0.1, "600 K": 1.0, "900 K": 2.7}, "undoped_carriers_of_each_sign_per_cm3": {"300 K": 7.8e+17, "600 K": 8.8e+18, "900 K": 2.7e+19}, "fermi_level_above_the_conduction_band_bottom_eV": {"300 K": [-0.02, 0.05, 0.25, null], "600 K": [0.01, 0.04, 0.24, null], "900 K": [0.05, 0.07, 0.22, null]}, "conductivity_mass_in_electron_masses": {"300 K": [0.28, 0.29, 0.38, null], "600 K": [0.32, 0.32, 0.39, null], "900 K": [0.36, 0.37, 0.41, null]}, "seebeck_mass_in_electron_masses": {"300 K": [0.25, 0.26, 0.3, null], "600 K": [0.27, 0.28, 0.31, null], "900 K": [0.3, 0.3, 0.32, null]}, "highest_power_factor_over_relaxation_time_1e10_W_per_m_K2_s": {"300 K": 1.9, "600 K": 5.1, "900 K": 8.9}, "doping_at_that_power_factor_per_cm3": {"300 K": 1e+19, "600 K": 6e+19, "900 K": 1e+20}, "seebeck_coefficient_at_that_power_factor_microvolt_per_K": {"300 K": -131, "600 K": -107, "900 K": -98}, "with_a_coefficient_of_at_least_100_microvolt_per_K": {"highest_power_factor_over_relaxation_time_1e10_W_per_m_K2_s": {"900 K": 8.9}, "doping_at_that_power_factor_per_cm3": {"900 K": 1e+20}, "seebeck_coefficient_at_that_power_factor_microvolt_per_K": {"900 K": -101}}, "gap_of_these_bands_eV": 0.14}, "structure": {"cell": {"a": 11.505}, "sites": [["Rb", "8c", 0.25, 0.25, 0.25], ["Sn", "4a", 0, 0, 0], ["I", "24e", 0.2489, 0, 0]], "relaxed_in": "r²SCAN+rVV10", "starting_structure": "a measured one from the Crystallography Open Database"}, "ground_state": {"method": "r²SCAN+rVV10", "program": "dft", "energy_above_hull_meV_per_atom": 11, "magnetic_order": "none"}, "notes_on_the_results": {"notes": ["The undoped crystal's own electrons and holes change the coefficient by 10 μV/K or more up to 10¹⁸ per cm³ at 300 K, up to 10¹⁹ at 600 K and up to 10¹⁹ at 900 K, and the second set's often at heavier doping and lower temperature too. Those values hang on the gap, and on giving electrons and holes the same relaxation time. r²SCAN usually makes a gap too narrow. HSE06 gives these bands a gap of 0.56 eV.", "The bands have a gap of 0.14 eV, against a gap of 0.21 eV without spin–orbit coupling. A narrow gap or an overlap can change much with the method, and these results with it.", "Within 0.3 eV of their bottom, the conduction bands have minima at Γ (one valley).", "A null Seebeck coefficient at one doping is where the Fermi level would lie over 0.5 eV beyond the gap, which wasn't calculated.", "The highest power factor is sought among the dopings of 10¹⁷ to 10²¹ per cm³ that give the coefficient the carriers' own sign, and leave the Fermi level within 0.5 eV of the gap. At 900 K its coefficient is under 100 μV/K in size, so the carriers' own conduction of heat would leave a poor thermoelectric.", "The remaining notes are on the crystal's structure and ground state.", "The crystal lies 11 meV per atom above another structure of this formula, one from Alexandria in space group P2_1/c.", "In r²SCAN+rVV10, a gap as narrow as this crystal's is often half the real one, or less."]}, "run_times": {"this_property": ["r²SCAN single point, 2 runs (9 atoms): 9 s (3×3×3 k-mesh) and 13 s (5×5×5 k-mesh) on 4 vCPUs (AMD EPYC).", "r²SCAN single point with band energies, 2 runs (9 atoms, 4×4×4 k-mesh): 10 s (bands at 2 k-points) and 17 s (bands at 32 k-points) on 4 vCPUs (AMD EPYC).", "r²SCAN+SOC single point with band energies, 3 runs (9 atoms, 4×4×4 k-mesh): from 8 s (bands at 10 k-points) to 17 s (bands at 42 k-points) on 16 vCPUs, summing to 37 s.", "BoltzTraP2, band interpolation and Boltzmann transport (9 atoms, 9 bands, 35 irreducible k-points): 4 s on 4 vCPUs (AMD EPYC).", "BoltzTraP2, band interpolation and search for valleys (9 atoms, 9 bands, 35 irreducible k-points): 2 s on 4 vCPUs (AMD EPYC).", "Together these used 14 vCPU-minutes."]}}